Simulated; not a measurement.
{"material": "amorphous SiO₂/largely crystalline HfO₂ with an oxide layer of 75% Lu and 25% P", "family": "dipole layers between amorphous silica and largely crystalline hafnia", "design": {"dopant": "Lu", "codopant": "P", "share": 25}, "added_cations_1e14_per_cm2": {"Lu": 5.44, "P": 1.81}, "method": "Learned potentials made this structure. NEP89 quenched the two films, and PET-MAD relaxed them, and then, with every mass set to 25 u, melted the middle of the stack at 5000 K, held it at 3200 K for 4.5 ps, cooled it to 1400 K in 9 ps and then to 100 K, and relaxed it. r²SCAN at 500 eV (PAW, Γ point, dipole correction) then relaxed it for up to 12 steps, towards 0.12 eV/Å. Atoms tagged 0 stayed where the potentials put them, and those tagged 2 moved as one body. The undoped stacks' and crystalline oxides' values were calculated beforehand in the DFT code, with the same PAW files. A threshold shift is the vacuum step of a blank, which is the same stack with a layer of HfO₂, less this stack's. In trials with P alone, no chain of bonds joined the silica to the hafnia in 3 of 16 cells. The shift of such a cell is that of two separate faces with the oxide between them, and not of a bonded gate stack.", "check_against_measurements": "This method missed its check: for six elements, differences between mean shifts were 0.32 V off, where 0.25 was allowed and predicting no change gives 0.44. That supports a large change's direction, and not its size. The other quantities are unchecked. No measured shift was compared for Lu. No measured shift was compared for P.", "limits": "There is no silicon channel, gate metal or fixed charge, and the layer was put at the interface by hand. The potentials have no explicit long-range electrostatics. PET-MAD's energies favour large dipoles more than r²SCAN's do, so it probably exaggerates differences between layers. The slab's free faces can set its gap. The melt's height is fixed by an assumed volume for each oxide, which the added thickness mostly repeats.", "note": "This is one small glass. Its step scatters from glass to glass by 0.6 to 1.2 V, depending on the layer, so only the mean of many is a prediction. A state's shares are as the DFT code divides it among the atoms, and another division would give other shares.", "zero_of_the_shifts": "The blank only adds HfO₂ to HfO₂, which should shift nothing, yet its vacuum step lies 0.26 ± 0.05 V from that of the stack with no layer, for an unknown cause. So the zero of these shifts is unsure by about that much, and those from the blank were mostly more negative than the measured ones.", "threshold_shift_of_all_cells_V": {"mean": -0.301, "standard_error": 0.088, "cells": 125, "mean_from_the_stack_with_no_layer": -0.046}, "r2SCAN": {"vacuum_step_hafnia_less_silica_eV": -0.091, "slab_gap_eV": 4.159, "highest_filled_state_shares": {"O": 0.95, "Si": 0.0, "Hf": 0.04, "Lu": 0.02, "P": 0.0}, "lowest_empty_state_shares": {"O": 0.7, "Si": 0.25, "Hf": 0.03, "Lu": 0.02, "P": 0.0}, "threshold_shift_V": -0.963, "largest_force_left_eV_per_angstrom": 0.09, "dopants": {"Lu": {"effective_coordination_number": 5.21, "oxygen_bond_angstrom": 2.193, "share_of_its_oxygens_on_Si": 0.17, "share_of_its_oxygens_on_Hf": 0.75}, "P": {"effective_coordination_number": 3.95, "oxygen_bond_angstrom": 1.547, "share_of_its_oxygens_on_Si": 0.12, "share_of_its_oxygens_on_Hf": 0.75}}, "Si_O_Si_bridges": 46, "oxygens_on_one_Si": 4, "O_O_bonds": 0}, "structure_from_the_learned_potentials": {"cell_angstrom": [10.5, 10.5, 29.0], "elements": "O Si O O O Si Si Si Si O O Si O O Si O O Si O O O Si O O O O O Si Si Si O O O O O Si O Si O Si O O O Si Si O O O Si Si O O Si O Si O O O O O O Si O O Si O O O O O O Si Hf O O Hf O Hf O Hf O O Hf O Hf O O O O O Hf Hf Hf O O Hf O O O Hf O Hf O Hf O O O O Hf Hf Hf Hf O Hf O O O Hf O O O O O Hf O Hf O O O O Hf O O O O Hf O O O O O Hf O O Lu O Lu O O Lu O O O O O P Lu Lu P O O Lu O O O O", "tags": "0001011010000111101011011110001101000101110000011001111010000110010101112222112111222211111122212211222211112211122221122121221111122111212222111111111111111111111111", "positions_angstrom": [[9.705, 2.914, 5.143], [5.353, 4.503, 6.554], [2.316, 9.972, 5.668], [6.366, 3.636, 10.495], [0.91, 6.389, 7.484], [9.335, 6.225, 11.604], [5.729, 8.79, 10.771], [0.956, 6.766, 5.884], [3.049, 7.354, 11.174], [6.154, 0.969, 7.749], [7.594, 1.298, 5.581], [10.492, 2.656, 8.293], [0.578, 3.699, 7.198], [7.165, 8.518, 10.036], [5.986, 2.085, 10.775], [2.054, 7.413, 9.88], [1.741, 10.266, 10.461], [9.18, 1.547, 5.92], [5.112, 9.95, 9.897], [6.654, 5.392, 6.174], [0.951, 3.724, 11.707], [2.054, 9.991, 12.071], [1.204, 1.643, 8.671], [0.882, 10.208, 13.178], [8.488, 7.308, 12.511], [6.279, 9.089, 12.316], [8.959, 4.63, 11.786], [7.882, 5.614, 7.18], [3.874, 9.891, 6.204], [2.011, 6.292, 8.669], [0.434, 6.242, 11.776], [6.437, 6.14, 9.864], [5.508, 2.968, 6.037], [2.939, 5.8, 11.73], [10.183, 0.298, 5.57], [0.75, 9.684, 6.133], [4.953, 0.424, 5.502], [7.657, 7.12, 9.426], [9.308, 1.839, 7.518], [1.544, 5.156, 11.212], [9.781, 0.157, 9.853], [5.632, 1.846, 12.266], [0.666, 5.363, 5.061], [6.073, 1.426, 6.184], [3.725, 6.947, 6.367], [9.153, 5.271, 6.335], [5.13, 4.514, 8.175], [1.716, 4.965, 9.572], [9.909, 3.393, 11.264], [10.303, 4.247, 5.876], [4.221, 5.457, 5.909], [9.85, 3.26, 9.656], [0.798, 0.116, 9.166], [8.662, 10.062, 12.25], [6.322, 4.638, 9.275], [3.804, 10.355, 7.768], [9.442, 1.945, 11.894], [2.442, 7.147, 5.431], [4.506, 8.368, 6.129], [0.769, 9.697, 7.766], [0.193, 8.203, 5.667], [7.824, 8.762, 12.813], [4.613, 7.649, 10.907], [7.91, 7.113, 7.83], [4.909, 0.551, 8.718], [2.481, 8.42, 12.204], [7.689, 4.542, 8.401], [4.772, 1.85, 9.672], [3.37, 6.848, 7.963], [1.147, 1.844, 14.57], [9.058, 6.684, 10.084], [8.775, 0.674, 11.008], [0.874, 6.565, 23.5], [0.866, 2.563, 21.932], [0.874, 5.088, 22.116], [4.372, 1.311, 23.513], [7.87, 2.143, 18.284], [4.205, 8.196, 19.663], [2.624, 5.415, 23.932], [0.985, 2.917, 19.814], [7.965, 10.243, 19.264], [7.933, 8.888, 17.005], [6.121, 3.975, 22.406], [6.124, 0.163, 23.939], [0.87, 1.308, 23.512], [7.87, 10.342, 22.118], [2.701, 1.622, 19.595], [4.5, 4.764, 18.485], [9.736, 8.95, 20.39], [2.939, 3.707, 16.365], [7.305, 1.494, 20.056], [2.029, 0.071, 18.619], [7.872, 6.564, 23.503], [4.368, 7.812, 21.925], [0.872, 10.343, 22.111], [2.606, 5.423, 17.825], [2.621, 2.605, 23.887], [7.867, 2.565, 21.927], [7.692, 8.956, 14.435], [0.383, 8.242, 16.293], [6.124, 7.854, 23.88], [7.871, 1.313, 23.511], [4.373, 10.34, 22.124], [2.622, 3.973, 22.411], [9.676, 3.681, 20.322], [2.469, 9.216, 20.265], [9.466, 2.219, 16.114], [5.471, 1.172, 19.873], [6.122, 9.226, 22.408], [9.621, 9.229, 22.397], [2.416, 0.297, 14.714], [3.996, 8.355, 16.358], [6.03, 8.858, 20.344], [4.372, 6.559, 23.508], [2.616, 7.857, 23.878], [9.614, 2.609, 23.889], [7.868, 7.814, 21.918], [0.675, 7.648, 19.706], [2.665, 6.773, 19.414], [9.623, 5.42, 23.93], [4.371, 5.088, 22.117], [3.272, 0.298, 12.807], [9.622, 7.86, 23.868], [4.431, 2.904, 19.634], [4.368, 2.561, 21.927], [2.62, 9.226, 22.403], [2.681, 3.959, 20.322], [1.103, 6.68, 17.295], [9.508, 6.615, 19.474], [5.173, 7.705, 17.953], [5.82, 5.832, 17.37], [9.623, 0.165, 23.928], [6.122, 5.413, 23.931], [3.827, 6.318, 16.389], [0.316, 1.378, 18.571], [7.881, 8.198, 19.749], [2.617, 0.163, 23.931], [1.1, 4.052, 18.156], [7.871, 5.092, 22.115], [0.874, 7.814, 21.914], [6.119, 2.606, 23.882], [9.62, 3.977, 22.412], [6.331, 3.639, 20.234], [0.5, 9.096, 18.162], [1.002, 2.536, 16.569], [2.196, 0.768, 16.746], [9.131, 0.374, 17.583], [4.498, 9.743, 15.089], [7.554, 4.774, 17.28], [8.161, 4.82, 19.309], [2.117, 8.767, 15.491], [10.088, 10.054, 15.764], [4.136, 1.909, 15.076], [7.358, 1.165, 10.431], [7.4, 1.329, 14.772], [4.287, 2.963, 16.21], [9.659, 0.982, 14.264], [7.43, 2.861, 16.342], [7.844, 8.022, 15.748], [4.686, 2.283, 17.54], [9.182, 7.293, 15.542], [5.603, 0.666, 13.922], [5.441, 3.94, 15.873], [6.608, 7.132, 15.757], [3.531, 9.374, 18.024], [6.898, 6.499, 19.128]]}, "structure_after_r2SCAN": {"cell_angstrom": [10.5, 10.5, 29.0], "elements": "O Si O O O Si Si Si Si O O Si O O Si O O Si O O O Si O O O O O Si Si Si O O O O O Si O Si O Si O O O Si Si O O O Si Si O O Si O Si O O O O O O Si O O Si O O O O O O Si Hf O O Hf O Hf O Hf O O Hf O Hf O O O O O Hf Hf Hf O O Hf O O O Hf O Hf O Hf O O O O Hf Hf Hf Hf O Hf O O O Hf O O O O O Hf O Hf O O O O Hf O O O O Hf O O O O O Hf O O Lu O Lu O O Lu O O O O O P Lu Lu P O O Lu O O O O", "tags": "0001011010000111101011011110001101000101110000011001111010000110010101112222112111222211111122212211222211112211122221122121221111122111212222111111111111111111111111", "positions_angstrom": [[9.705, 2.914, 5.143], [5.353, 4.503, 6.554], [2.316, 9.972, 5.668], [6.355, 3.647, 10.49], [0.91, 6.389, 7.484], [9.327, 6.241, 11.584], [5.706, 8.782, 10.753], [0.956, 6.766, 5.884], [3.031, 7.357, 11.164], [6.154, 0.969, 7.749], [7.594, 1.298, 5.581], [10.492, 2.656, 8.293], [0.578, 3.699, 7.198], [7.142, 8.53, 10.005], [5.97, 2.095, 10.728], [2.032, 7.413, 9.868], [1.758, 10.228, 10.388], [9.18, 1.547, 5.92], [5.105, 9.968, 9.902], [6.654, 5.392, 6.174], [0.926, 3.726, 11.693], [2.023, 9.997, 12.007], [1.204, 1.643, 8.671], [0.801, 10.232, 13.039], [8.461, 7.329, 12.453], [6.238, 9.062, 12.294], [8.938, 4.649, 11.758], [7.882, 5.614, 7.18], [3.874, 9.891, 6.204], [2.011, 6.292, 8.669], [0.424, 6.246, 11.766], [6.448, 6.144, 9.859], [5.508, 2.968, 6.037], [2.924, 5.81, 11.732], [10.183, 0.298, 5.57], [0.75, 9.684, 6.133], [4.953, 0.424, 5.502], [7.659, 7.132, 9.423], [9.308, 1.839, 7.518], [1.538, 5.155, 11.214], [9.771, 0.17, 9.833], [5.609, 1.84, 12.206], [0.666, 5.363, 5.061], [6.073, 1.426, 6.184], [3.725, 6.947, 6.367], [9.153, 5.271, 6.335], [5.13, 4.514, 8.175], [1.729, 4.964, 9.568], [9.888, 3.413, 11.244], [10.303, 4.247, 5.876], [4.221, 5.457, 5.909], [9.845, 3.285, 9.633], [0.788, 0.116, 9.152], [8.59, 10.08, 12.192], [6.323, 4.645, 9.274], [3.804, 10.355, 7.768], [9.386, 1.966, 11.842], [2.442, 7.147, 5.431], [4.506, 8.368, 6.129], [0.769, 9.697, 7.766], [0.193, 8.203, 5.667], [7.787, 8.771, 12.786], [4.587, 7.643, 10.845], [7.91, 7.113, 7.83], [4.909, 0.551, 8.718], [2.477, 8.434, 12.183], [7.689, 4.542, 8.401], [4.752, 1.87, 9.629], [3.37, 6.848, 7.963], [1.014, 1.913, 14.414], [9.069, 6.697, 10.058], [8.738, 0.686, 10.963], [0.77, 6.64, 23.298], [0.762, 2.638, 21.73], [0.77, 5.163, 21.914], [4.268, 1.386, 23.311], [7.824, 2.214, 18.167], [4.12, 8.291, 19.483], [2.52, 5.489, 23.731], [0.87, 3.032, 19.627], [7.825, 10.29, 19.041], [8.082, 8.652, 16.952], [6.017, 4.049, 22.204], [6.02, 0.237, 23.737], [0.766, 1.382, 23.31], [7.766, 10.416, 21.916], [2.6, 1.729, 19.419], [4.416, 4.796, 18.34], [9.62, 9.029, 20.182], [2.848, 3.744, 16.277], [7.2, 1.524, 19.899], [1.92, 0.164, 18.472], [7.768, 6.638, 23.301], [4.265, 7.886, 21.723], [0.768, 10.418, 21.909], [2.515, 5.476, 17.839], [2.517, 2.679, 23.685], [7.763, 2.639, 21.725], [7.687, 8.923, 14.402], [0.253, 8.311, 16.222], [6.02, 7.929, 23.678], [7.767, 1.387, 23.309], [4.269, 10.414, 21.922], [2.518, 4.047, 22.209], [9.578, 3.766, 20.145], [2.354, 9.311, 20.072], [9.334, 2.298, 15.95], [5.371, 1.214, 19.68], [6.018, 9.301, 22.206], [9.517, 9.303, 22.195], [2.264, 0.367, 14.608], [3.811, 8.381, 16.227], [5.941, 8.926, 20.149], [4.269, 6.634, 23.306], [2.512, 7.932, 23.676], [9.51, 2.683, 23.687], [7.764, 7.889, 21.716], [0.56, 7.734, 19.499], [2.656, 6.841, 19.363], [9.519, 5.494, 23.728], [4.267, 5.162, 21.915], [3.214, 0.343, 12.718], [9.518, 7.934, 23.666], [4.345, 2.947, 19.457], [4.265, 2.635, 21.726], [2.517, 9.3, 22.201], [2.567, 4.089, 20.076], [1.001, 6.906, 17.456], [9.372, 6.687, 19.332], [5.101, 7.813, 17.742], [5.707, 5.897, 17.237], [9.519, 0.239, 23.726], [6.018, 5.487, 23.729], [3.636, 6.356, 16.326], [0.22, 1.504, 18.4], [7.773, 8.248, 19.523], [2.513, 0.237, 23.73], [0.927, 4.185, 17.966], [7.768, 5.166, 21.913], [0.77, 7.888, 21.712], [6.015, 2.68, 23.68], [9.516, 4.051, 22.21], [6.231, 3.684, 20.052], [0.332, 9.3, 18.014], [0.881, 2.646, 16.408], [2.08, 0.869, 16.591], [9.088, 0.421, 17.469], [4.354, 9.739, 14.966], [7.426, 4.813, 17.135], [8.038, 4.871, 19.161], [1.944, 8.811, 15.366], [9.978, 10.095, 15.61], [4.0, 1.967, 14.924], [7.338, 1.184, 10.357], [7.277, 1.29, 14.712], [4.194, 3.028, 16.048], [9.515, 1.036, 14.17], [7.28, 2.89, 16.248], [7.877, 7.884, 15.634], [4.684, 2.338, 17.345], [9.214, 7.189, 15.318], [5.46, 0.68, 13.875], [5.317, 4.013, 15.656], [6.625, 7.041, 15.597], [3.381, 9.434, 17.852], [6.738, 6.533, 18.984]]}, "run_times": ["melt and quench of 2 cells with the learned potential PET-MAD, 64 runs (166 atoms): 4,031 to 7,036 s each on 4 vCPUs (AMD EPYC).", "r²SCAN relaxation, 126 runs (166 atoms): 109 to 1,159 s each on 16 vCPUs (AMD EPYC, Intel Xeon).", "HSE06 single point, 4 runs (166 atoms): 487 to 1,197 s each on 16 vCPUs (AMD EPYC, Intel Xeon)."]}